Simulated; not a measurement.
{"material": "amorphous SiO₂/largely crystalline HfO₂ with an oxide layer of 75% Sn and 25% Mo", "family": "dipole layers between amorphous silica and largely crystalline hafnia", "design": {"dopant": "Sn", "codopant": "Mo", "share": 25}, "added_cations_1e14_per_cm2": {"Mo": 1.81, "Sn": 5.44}, "method": "Learned potentials made this structure. NEP89 quenched the two films, and PET-MAD relaxed them, and then, with every mass set to 25 u, melted the middle of the stack at 5000 K, held it at 3200 K for 4.5 ps, cooled it to 1400 K in 9 ps and then to 100 K, and relaxed it. r²SCAN at 500 eV (PAW, Γ point, dipole correction) then relaxed it for up to 12 steps, towards 0.12 eV/Å. Atoms tagged 0 stayed where the potentials put them, and those tagged 2 moved as one body. The undoped stacks' and crystalline oxides' values were calculated beforehand in the DFT code, with the same PAW files. A threshold shift is the vacuum step of a blank, which is the same stack with a layer of HfO₂, less this stack's.", "check_against_measurements": "This method missed its check: for six elements, differences between mean shifts were 0.32 V off, where 0.25 was allowed and predicting no change gives 0.44. That supports a large change's direction, and not its size. The other quantities are unchecked. No measured shift was compared for Mo. No measured shift was compared for Sn.", "limits": "There is no silicon channel, gate metal or fixed charge, and the layer was put at the interface by hand. The potentials have no explicit long-range electrostatics. PET-MAD's energies favour large dipoles more than r²SCAN's do, so it probably exaggerates differences between layers. The slab's free faces can set its gap. The melt's height is fixed by an assumed volume for each oxide, which the added thickness mostly repeats.", "note": "This is one small glass. Its step scatters from glass to glass by 0.6 to 1.2 V, depending on the layer, so only the mean of many is a prediction. A state's shares are as the DFT code divides it among the atoms, and another division would give other shares.", "zero_of_the_shifts": "The blank only adds HfO₂ to HfO₂, which should shift nothing, yet its vacuum step lies 0.26 ± 0.05 V from that of the stack with no layer, for an unknown cause. So the zero of these shifts is unsure by about that much, and those from the blank were mostly more negative than the measured ones. This layer's mean shift is negative from the blank and positive from the stack with no layer, so the calculation doesn't show which way it moves a threshold.", "threshold_shift_of_all_cells_V": {"mean": -0.128, "standard_error": 0.074, "cells": 120, "mean_from_the_stack_with_no_layer": 0.146}, "r2SCAN": {"vacuum_step_hafnia_less_silica_eV": -1.486, "slab_gap_eV": 2.897, "highest_filled_state_shares": {"O": 0.95, "Si": 0.0, "Hf": 0.04, "Sn": 0.0, "Mo": 0.0}, "lowest_empty_state_shares": {"O": 0.41, "Si": 0.0, "Hf": 0.05, "Sn": 0.01, "Mo": 0.54}, "threshold_shift_V": 0.209, "largest_force_left_eV_per_angstrom": 0.468, "dopants": {"Mo": {"effective_coordination_number": 3.98, "oxygen_bond_angstrom": 1.789, "share_of_its_oxygens_on_Si": 0.25, "share_of_its_oxygens_on_Hf": 0.5}, "Sn": {"effective_coordination_number": 4.76, "oxygen_bond_angstrom": 2.007, "share_of_its_oxygens_on_Si": 0.33, "share_of_its_oxygens_on_Hf": 0.54}}, "Si_O_Si_bridges": 42, "oxygens_on_one_Si": 12, "O_O_bonds": 0}, "structure_from_the_learned_potentials": {"cell_angstrom": [10.5, 10.5, 30.0], "elements": "O O O O O O Si O Si Si Si O O O O O Si Si Si O O O O O O Si Si Si O O O Si O O O O Si O O O O Si O O O O Si Si O O Si Si O O Si O O O O O Si Si Si Si O O O Si O O O Si O O Hf O O Hf Hf Hf O O O Hf O O O O Hf O O O Hf O O Hf O O O O Hf O Hf O O Hf O O O O O O Hf Hf Hf O Hf Hf O O O Hf Hf O Hf O O O Hf O Hf O O O O O O O O Hf Hf O O Hf O O Sn Sn Sn O O O Mo O O Sn O O Sn O O O O Sn O O Mo O O O", "tags": "01000110010010111010110110011101111010000110111101110000110000011010101022221112112112212212212122211122122221112211111112221112121121212122221111111111111111111111111111", "positions_angstrom": [[2.609, 7.785, 8.305], [7.081, 2.28, 13.901], [5.663, 5.964, 8.522], [4.306, 8.141, 6.356], [8.296, 1.01, 6.193], [3.011, 7.368, 12.805], [8.284, 10.04, 10.959], [8.242, 5.737, 7.516], [5.286, 4.387, 8.455], [10.348, 5.056, 11.751], [10.488, 8.053, 6.47], [6.395, 3.799, 7.446], [3.85, 2.384, 11.853], [2.153, 3.563, 5.736], [5.144, 3.733, 9.928], [1.46, 9.954, 9.169], [3.815, 3.684, 10.876], [8.825, 5.439, 6.03], [1.305, 8.326, 9.055], [3.838, 4.085, 7.793], [5.111, 0.733, 10.434], [3.863, 5.005, 11.806], [0.274, 1.742, 6.026], [9.831, 10.328, 10.619], [3.109, 10.344, 11.946], [6.728, 1.001, 6.523], [0.624, 3.317, 6.27], [5.123, 8.087, 16.057], [7.669, 6.886, 9.845], [8.224, 8.656, 11.776], [6.477, 1.127, 8.151], [5.925, 0.092, 9.24], [5.71, 9.963, 18.804], [7.264, 9.826, 9.73], [5.462, 0.466, 13.02], [6.797, 8.0, 7.54], [0.986, 3.485, 9.421], [1.538, 8.068, 5.952], [9.853, 0.628, 8.221], [2.889, 5.972, 6.281], [6.051, 10.086, 6.099], [2.824, 5.752, 12.783], [0.815, 1.938, 9.881], [4.785, 4.361, 5.376], [6.162, 4.952, 14.377], [2.483, 3.793, 9.956], [4.361, 0.833, 11.856], [0.268, 0.494, 9.499], [9.567, 6.902, 5.732], [10.469, 4.415, 10.264], [6.922, 6.405, 14.07], [8.075, 7.092, 11.394], [9.976, 4.324, 5.701], [4.895, 9.647, 8.421], [7.15, 6.618, 8.334], [6.222, 2.207, 5.539], [8.424, 6.34, 14.665], [4.552, 2.735, 14.741], [7.487, 4.775, 5.267], [0.604, 3.731, 7.825], [3.409, 4.463, 6.259], [5.507, 8.925, 7.102], [6.265, 3.812, 5.825], [7.056, 0.757, 13.252], [1.253, 7.805, 10.564], [0.049, 7.833, 8.122], [9.508, 6.418, 11.627], [2.859, 7.511, 6.721], [9.55, 4.066, 12.751], [9.984, 9.557, 6.121], [7.754, 0.818, 11.792], [9.77, 0.587, 6.614], [8.8, 3.572, 22.719], [1.808, 8.824, 22.726], [7.051, 10.237, 23.204], [3.551, 1.178, 24.733], [7.971, 5.115, 18.367], [10.047, 10.308, 14.552], [3.503, 6.086, 19.088], [5.302, 2.324, 24.307], [4.83, 2.049, 19.718], [0.164, 2.253, 20.881], [3.556, 8.869, 24.684], [1.611, 3.59, 20.543], [5.127, 7.105, 17.384], [1.804, 6.102, 22.916], [7.054, 6.428, 24.728], [0.134, 7.758, 20.144], [7.052, 4.987, 23.203], [1.803, 3.574, 22.722], [7.432, 2.533, 19.518], [5.306, 3.57, 22.72], [3.552, 10.236, 23.207], [0.663, 7.504, 15.158], [8.802, 8.821, 22.722], [1.092, 4.241, 17.555], [0.054, 6.428, 24.73], [5.301, 0.85, 22.918], [7.053, 1.179, 24.729], [0.7, 2.267, 16.863], [9.798, 6.06, 19.472], [10.285, 4.814, 21.066], [8.802, 2.325, 24.304], [3.554, 3.619, 24.678], [2.84, 7.872, 19.469], [1.805, 7.573, 24.308], [1.803, 0.851, 22.918], [0.052, 1.179, 24.731], [3.554, 6.426, 24.729], [1.517, 5.316, 19.398], [7.051, 9.838, 21.13], [3.56, 4.65, 20.925], [0.053, 10.238, 23.207], [3.553, 4.987, 23.202], [1.693, 9.155, 20.456], [8.746, 9.87, 18.815], [5.396, 1.245, 18.057], [6.63, 6.518, 18.668], [7.188, 4.564, 21.132], [8.332, 3.613, 15.789], [5.948, 7.444, 14.787], [5.304, 7.574, 24.304], [1.803, 2.324, 24.306], [0.052, 8.87, 24.682], [5.457, 3.728, 20.516], [9.297, 9.22, 16.107], [5.288, 7.217, 20.091], [8.803, 0.848, 22.916], [5.244, 9.119, 20.554], [5.301, 8.822, 22.719], [8.894, 9.028, 20.529], [9.884, 3.692, 18.737], [5.304, 6.099, 22.914], [0.014, 10.09, 21.147], [7.05, 8.87, 24.679], [5.259, 4.929, 18.94], [7.053, 3.621, 24.68], [2.166, 2.894, 18.768], [0.05, 3.621, 24.677], [0.052, 4.989, 23.204], [8.803, 7.574, 24.307], [8.804, 6.1, 22.916], [3.502, 9.993, 21.08], [8.971, 3.174, 20.71], [7.332, 1.191, 17.154], [8.017, 10.372, 14.172], [9.451, 7.184, 16.13], [1.936, 8.81, 12.101], [7.643, 9.671, 17.211], [1.3, 10.408, 16.01], [5.849, 9.537, 16.276], [0.441, 9.467, 13.087], [1.819, 0.928, 17.329], [1.537, 10.466, 18.807], [6.98, 6.513, 12.455], [8.058, 3.182, 17.71], [3.6, 1.12, 17.104], [5.986, 3.221, 16.913], [9.915, 3.539, 14.579], [2.73, 5.563, 17.219], [3.12, 5.345, 14.315], [10.315, 1.684, 14.296], [8.14, 7.186, 19.967], [2.353, 6.638, 15.566], [3.554, 8.205, 15.673], [0.688, 4.609, 15.586], [6.088, 3.294, 15.07], [1.309, 5.355, 12.366], [7.752, 7.584, 17.263], [10.401, 6.169, 17.566]]}, "structure_after_r2SCAN": {"cell_angstrom": [10.5, 10.5, 30.0], "elements": "O O O O O O Si O Si Si Si O O O O O Si Si Si O O O O O O Si Si Si O O O Si O O O O Si O O O O Si O O O O Si Si O O Si Si O O Si O O O O O Si Si Si Si O O O Si O O O Si O O Hf O O Hf Hf Hf O O O Hf O O O O Hf O O O Hf O O Hf O O O O Hf O Hf O O Hf O O O O O O Hf Hf Hf O Hf Hf O O O Hf Hf O Hf O O O Hf O Hf O O O O O O O O Hf Hf O O Hf O O Sn Sn Sn O O O Mo O O Sn O O Sn O O O O Sn O O Mo O O O", "tags": "01000110010010111010110110011101111010000110111101110000110000011010101022221112112112212212212122211122122221112211111112221112121121212122221111111111111111111111111111", "positions_angstrom": [[2.609, 7.785, 8.305], [6.88, 2.095, 14.099], [5.663, 5.964, 8.522], [4.306, 8.141, 6.356], [8.296, 1.01, 6.193], [2.992, 7.364, 12.703], [8.312, 10.011, 11.039], [8.242, 5.737, 7.516], [5.286, 4.387, 8.455], [10.271, 4.896, 11.84], [10.488, 8.053, 6.47], [6.395, 3.799, 7.446], [3.801, 2.354, 11.803], [2.153, 3.563, 5.736], [5.113, 3.783, 9.955], [1.442, 9.944, 9.158], [3.771, 3.705, 10.897], [8.825, 5.439, 6.03], [1.296, 8.321, 9.058], [3.838, 4.085, 7.793], [5.111, 0.721, 10.438], [3.789, 4.94, 11.946], [0.274, 1.742, 6.026], [9.828, 10.432, 10.67], [3.009, 10.336, 11.846], [6.728, 1.001, 6.523], [0.624, 3.317, 6.27], [4.567, 7.883, 15.89], [7.7, 6.889, 9.819], [8.374, 8.567, 11.75], [6.477, 1.127, 8.151], [5.936, 0.087, 9.25], [4.438, 9.901, 18.913], [7.278, 9.865, 9.805], [5.324, 0.368, 13.022], [6.797, 8.0, 7.54], [0.973, 3.489, 9.43], [1.538, 8.068, 5.952], [9.853, 0.628, 8.221], [2.889, 5.972, 6.281], [6.051, 10.086, 6.099], [2.712, 5.776, 12.811], [0.914, 1.921, 9.828], [4.785, 4.361, 5.376], [5.998, 4.871, 14.111], [2.448, 3.893, 9.971], [4.287, 0.799, 11.819], [0.274, 0.504, 9.5], [9.567, 6.902, 5.732], [10.387, 4.286, 10.331], [6.504, 6.444, 13.899], [7.991, 7.034, 11.394], [9.976, 4.324, 5.701], [4.895, 9.647, 8.421], [7.15, 6.618, 8.334], [6.222, 2.207, 5.539], [7.951, 6.566, 14.589], [4.258, 2.747, 14.611], [7.487, 4.775, 5.267], [0.604, 3.731, 7.825], [3.409, 4.463, 6.259], [5.507, 8.925, 7.102], [6.265, 3.812, 5.825], [6.9, 0.577, 13.419], [1.131, 7.831, 10.574], [0.049, 7.833, 8.122], [9.23, 6.116, 11.788], [2.859, 7.511, 6.721], [9.718, 3.812, 12.905], [9.984, 9.557, 6.121], [7.754, 0.645, 12.047], [9.77, 0.587, 6.614], [7.558, 3.586, 22.844], [0.565, 8.837, 22.851], [5.808, 10.251, 23.329], [2.308, 1.191, 24.858], [7.157, 4.882, 18.855], [9.877, 10.02, 14.766], [2.483, 6.116, 19.435], [4.06, 2.338, 24.432], [4.018, 1.943, 20.027], [-1.192, 2.349, 21.097], [2.313, 8.882, 24.809], [0.283, 3.533, 20.658], [4.7, 6.788, 17.088], [0.561, 6.115, 23.041], [5.811, 6.442, 24.853], [-0.917, 7.936, 20.022], [5.81, 5.0, 23.328], [0.56, 3.587, 22.846], [6.547, 2.349, 19.372], [4.063, 3.584, 22.845], [2.309, 10.25, 23.332], [0.104, 7.623, 15.399], [7.56, 8.835, 22.847], [0.332, 4.335, 17.668], [-1.189, 6.441, 24.855], [4.058, 0.863, 23.043], [5.81, 1.192, 24.854], [0.273, 2.474, 16.716], [8.869, 6.174, 19.503], [9.1, 4.928, 21.136], [7.559, 2.338, 24.429], [2.311, 3.633, 24.803], [1.942, 7.932, 20.007], [0.562, 7.586, 24.433], [0.56, 0.865, 23.043], [-1.191, 1.193, 24.856], [2.312, 6.44, 24.854], [0.477, 5.341, 19.564], [5.803, 9.784, 21.234], [2.378, 4.707, 21.107], [-1.19, 10.252, 23.332], [2.31, 5.0, 23.327], [0.548, 9.312, 20.599], [7.412, 9.889, 18.938], [4.877, 1.194, 18.429], [5.719, 6.357, 18.72], [5.917, 4.484, 21.253], [8.183, 3.618, 15.908], [5.37, 7.356, 14.556], [4.061, 7.587, 24.429], [0.56, 2.338, 24.431], [-1.191, 8.883, 24.807], [4.166, 3.719, 20.711], [8.909, 9.225, 16.451], [4.33, 7.2, 19.981], [7.56, 0.862, 23.041], [3.96, 9.068, 20.632], [4.058, 8.835, 22.844], [7.664, 9.038, 20.633], [9.189, 3.543, 18.789], [4.061, 6.112, 23.039], [-1.196, 10.109, 21.26], [5.808, 8.884, 24.804], [4.167, 4.895, 19.093], [5.81, 3.635, 24.805], [1.251, 2.845, 18.99], [-1.193, 3.634, 24.802], [-1.19, 5.002, 23.328], [7.561, 7.587, 24.432], [7.561, 6.114, 23.041], [2.32, 10.142, 21.245], [7.672, 3.408, 20.719], [6.575, 1.156, 17.059], [7.702, 10.092, 14.412], [8.826, 7.18, 16.213], [1.854, 8.805, 12.118], [7.027, 9.626, 17.02], [0.863, 10.547, 16.287], [5.243, 9.324, 16.262], [0.454, 9.412, 13.271], [1.282, 1.152, 17.595], [0.731, 10.636, 18.978], [6.686, 6.657, 12.306], [7.478, 3.076, 17.692], [3.043, 1.376, 17.416], [5.66, 3.553, 16.769], [9.816, 3.278, 14.779], [1.904, 5.765, 17.497], [2.805, 5.395, 14.387], [9.872, 1.393, 14.39], [7.122, 7.147, 20.103], [1.728, 6.502, 15.608], [2.977, 8.052, 15.634], [0.364, 4.761, 15.622], [5.788, 3.293, 14.964], [1.205, 5.454, 12.319], [7.221, 7.477, 17.428], [9.508, 5.964, 17.591]]}, "run_times": ["melt and quench of 2 cells with the learned potential PET-MAD, 64 runs (170 atoms): 3,435 to 5,877 s each on 4 vCPUs (AMD EPYC, Intel Xeon).", "r²SCAN relaxation, 128 runs (170 atoms): 149 to 1,060 s each on 16 vCPUs (AMD EPYC, Intel Xeon).", "HSE06 single point, 3 runs (170 atoms): 478 to 799 s each on 16 vCPUs (AMD EPYC, Intel Xeon)."]}